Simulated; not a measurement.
{"formula": "MgHg3Te4", "space_group": "P-43m", "property": "core-level shift in X-ray photoemission", "of": {"line": "Hg 4f", "reference": "mercury, in space group 166"}, "method": {"name": "r²SCAN without spin–orbit coupling, with a core electron taken out of one atom in a supercell of 32 atoms, and the valence electrons relaxed (ΔSCF). Our own script subtracts the reference crystal's result", "program": "VASP 6.6.1, with our DFT code and pydefect 0.10.1 for a charged supercell's images", "known_error": "In our tests on 31 lines of mostly covalent crystals with a gap and no oxygen or halogen, it missed the measured shifts by 0.3 eV on average, usually too high, and by about 0.9 in diamond, AlN and ZnS, while in ionic oxides most shifts were about 1 eV too high."}, "notes": ["The hole leaves the supercell charged. The screening part includes a correction of +0.19 eV for its periodic images, with the electrons' permittivity of 10.7 that our DFT code gives in r²SCAN.", "Counted from the valence band's top, as the known error's measurements of such crystals are too, a shift tells as much of that top as of the atom's charge. Counted from the Fermi level, as most spectra are, the line would lie higher by up to that top's real distance from the conduction band. The top is r²SCAN's, whose error differs between kinds of state, so a small shift between two crystals with unlike tops may be the functional's.", "If the valence band's top is mainly of the p states of Te, spin–orbit coupling would raise it, and the shift with it, by tenths of an eV.", "A positive shift is a higher binding energy than the reference's. The initial-state part is from the level's depth in the ground state, and the screening part is positive where the hole is screened less well than in the reference. Satellites, vibrations and surfaces are left out.", "The level's depth is from the crystal's own cell, and the screening part from two runs of the supercell with the same settings, with the hole and without. There the hole's atom is a species of its own, and the others may have softer PAW files.", "The reference was calculated at its measured structure.", "The remaining notes are on the crystal's structure and ground state.", "The ground state's two gaps alone don't show whether spin–orbit coupling has inverted the bands.", "With spin–orbit coupling a gap in r²SCAN+rVV10 is usually too narrow, unless the bands are inverted, so it needn't be nearer the real one than the gap without."], "caution": "The crystal's structure or ground state is in some doubt; see the notes after the results.", "values": {"binding_energy_from_the_valence_band_top_eV": 99.71, "binding_energy_shift_eV": -0.19, "initial_state_part_eV": -0.62, "screening_part_eV": 0.43, "counted_from": "the valence band's top", "reference_counted_from": "the Fermi level"}, "structure": {"cell": {"a": 6.504}, "sites": [["Mg", "1a", 0, 0, 0], ["Hg", "3c", 0, 0.5, 0.5], ["Te", "4e", 0.2473, 0.2473, 0.2473]], "relaxed_in": "r²SCAN+rVV10", "starting_structure": "a calculated one, made by putting other elements into a structure from the Materials Project or the Crystallography Open Database and relaxing it with the learned potential PET-OMat"}, "ground_state": {"method": "r²SCAN+rVV10", "program": "our DFT code", "energy_above_hull_meV_per_atom": 13, "magnetic_order": "none"}, "notes_on_the_results": {"notes": ["The remaining notes are on the crystal's structure and ground state.", "In r²SCAN+rVV10, a gap as narrow as this crystal's is often half the real one, or less."]}, "run_times": {"this_property": ["Our DFT code, r²SCAN DFPT permittivity and Born charges with their ground state (8 atoms, 128 k-points, further k-points of its own for the field's response): 3.0 min on 4 vCPUs (Intel Xeon Platinum 8488C).", "pydefect, image-charge correction: 2 s on 4 vCPUs (AMD EPYC).", "Its runs, timed or not, include those on its reference."]}}